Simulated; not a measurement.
{"series": "Loss of NH2 from Al(NH2)2Z as a radical, in the gas", "what_changes": "the ligand Z, which stays", "about": "These values are gathered from the members' own records, and the series may have further members that aren't given here. A pair of members is compared in the methods that have both. The methods disagree on it if two put it in opposite orders, each by more than any stated margin, and it's otherwise too close to tell if one is within that margin. Signs are counted likewise. A percentage is null where the mean size is within the margin. Agreement between methods doesn't show that they're right.", "quantities": [{"quantity": "the reaction's enthalpy at 298 K, in kJ/mol", "methods_and_checks": ["Single points, in Gaussian bases, on PBE0-D3(BJ) structures, with shared vibrational and spin–orbit terms. CCSD(T) is in a triple-zeta basis, with MP2's correction to quadruple zeta. A member may never have been made. The check that follows covers only the members that are marked as within it. On 36 measured main-group bond enthalpies (nearly all to H, halogens or alkyls, and none of them to Ga or In), ωB97M-V is off by a mean of 10 kJ/mol (3.1%), and passes the marks that were set beforehand."], "members": [{"member": "AlMe(NH2)2 (Z = Me)", "ωB97M-V": 460.2, "PBE0-D3(BJ)": 430.5, "r²SCAN-D4": 425.7, "ωB97M(2)": 454.4, "CCSD(T)": 449.8}, {"member": "AlCl(NH2)2 (Z = Cl)", "ωB97M-V": 456.7, "PBE0-D3(BJ)": 428.1, "r²SCAN-D4": 422.7, "ωB97M(2)": 449.9, "CCSD(T)": 447.0}, {"member": "Al(NH2)3 (Z = NH2, amido)", "note": "In PBE0-D3(BJ), Al(NH2)3 keeps 1 stray imaginary mode, of up to 87i cm⁻¹, which pushing the atoms that way didn't remove.", "ωB97M-V": 459.1, "PBE0-D3(BJ)": 428.0, "r²SCAN-D4": 422.6, "ωB97M(2)": 449.4, "CCSD(T)": 446.6}, {"member": "Al(NH2)2(NMe2) (Z = NMe2, dimethylamido)", "ωB97M-V": 458.9, "PBE0-D3(BJ)": 426.8, "r²SCAN-D4": 420.9, "ωB97M(2)": 448.2, "CCSD(T)": 444.9}], "agreement": {"margin": 4.0, "all methods": {"on_each_member's_sign": {"agree": 4, "disagree": 0}, "on_each_pair's_order": {"agree": 0, "disagree": 0, "too_close_to_tell": 6}}, "PBE0-D3(BJ) against ωB97M-V": {"on_each_member's_sign": {"agree": 4, "disagree": 0}, "on_each_pair's_order": {"agree": 0, "disagree": 0, "too_close_to_tell": 6}, "mean_difference": -30.4, "mean_absolute_difference_as_percent_of_the_mean_size": 6.6, "mean_absolute_difference_in_changes_between_members_as_percent_of_their_mean_size": null}, "r²SCAN-D4 against ωB97M-V": {"on_each_member's_sign": {"agree": 4, "disagree": 0}, "on_each_pair's_order": {"agree": 0, "disagree": 0, "too_close_to_tell": 6}, "mean_difference": -35.8, "mean_absolute_difference_as_percent_of_the_mean_size": 7.8, "mean_absolute_difference_in_changes_between_members_as_percent_of_their_mean_size": null}, "ωB97M(2) against ωB97M-V": {"on_each_member's_sign": {"agree": 4, "disagree": 0}, "on_each_pair's_order": {"agree": 0, "disagree": 0, "too_close_to_tell": 6}, "mean_difference": -8.25, "mean_absolute_difference_as_percent_of_the_mean_size": 1.8, "mean_absolute_difference_in_changes_between_members_as_percent_of_their_mean_size": null}, "CCSD(T) against ωB97M-V": {"on_each_member's_sign": {"agree": 4, "disagree": 0}, "on_each_pair's_order": {"agree": 0, "disagree": 0, "too_close_to_tell": 6}, "mean_difference": -11.6, "mean_absolute_difference_as_percent_of_the_mean_size": 2.5, "mean_absolute_difference_in_changes_between_members_as_percent_of_their_mean_size": null}}}, {"quantity": "the length of the bond that breaks, in Å", "methods_and_checks": ["Relaxed in PBE0-D3(BJ), in the DFT code. On 33 measured gas-phase bond lengths, PBE0-D3(BJ) is off by a mean of 0.009 Å (0.5%), and passes the marks that were set beforehand."], "members": [{"member": "AlMe(NH2)2 (Z = Me)", "PBE0-D3(BJ)": 1.774}, {"member": "AlCl(NH2)2 (Z = Cl)", "PBE0-D3(BJ)": 1.757}, {"member": "Al(NH2)3 (Z = NH2, amido)", "PBE0-D3(BJ)": 1.771}, {"member": "Al(NH2)2(NMe2) (Z = NMe2, dimethylamido)", "PBE0-D3(BJ)": 1.771}]}]}